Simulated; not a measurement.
{"formula": "SmScO3", "space_group": "Pnma", "property": "the elastic constants, and the bulk, shear and Young's moduli", "method": {"name": "small strains, starting from the crystal as relaxed in vdW-DF2", "program": "VASP 6.6.1", "run_in": "vdW-DF2", "as_run": ["VASP strained the relaxed crystal, in vdW-DF2."], "in_general": "The cell is strained slightly along each independent direction, its atoms are relaxed, and the elastic constants are read from the stresses, in the ground state's own method and magnetic order. The moduli are Hill's means for a dense polycrystal at 0 K. They say how a perfect crystal gives at first, and nothing of when it yields or breaks. Our DFT code, VASP or ABINIT gives the forces and stresses, and our own scripts fit the constants to them. Outside our DFT code they also relax the atoms, and they correct VASP's stress for its cutoff.", "caveats": ["Our PAW files hold the 4f electrons of Sm in the core, as those of a trivalent ion, so its 4f moments and levels are left out unless a method treats that shell by name."]}, "notes": ["VASP strained the relaxed crystal, in vdW-DF2."], "structure": {"cell": {"a": 5.898, "b": 8.14, "c": 5.63}, "sites": [["Sm", "4c", 0.0595, 0.25, 0.484], ["Sc", "4a", 0, 0, 0], ["O", "4c", 0.4537, 0.25, 0.6161], ["O", "8d", 0.1971, 0.5606, 0.695]], "relaxed_in": "vdW-DF2", "starting_structure": "a measured one from the Crystallography Open Database"}, "values": {"bulk_modulus_in_GPa": 153, "shear_modulus_in_GPa": 80, "Young's_modulus_in_GPa": 204}, "notes_on_the_results": {"notes": ["Elastic constants in GPa (atoms relaxed under strains of about 1%, x along a and y in the plane of a and b): C₁₁ = 275, C₁₂ = 105, C₁₃ = 108, C₂₂ = 223, C₂₃ = 98.2, C₃₃ = 264, C₄₄ = 80.3, C₅₅ = 74.2, C₆₆ = 96.6.", "A polycrystal, by Hill's mean: bulk modulus 153 GPa, shear modulus 79.7 GPa, Young's modulus 204 GPa, Poisson's ratio 0.28."]}, "run_times": {"this_calculation": ["The learned potential PET-OMat, finite-difference Hessian to precondition DFT's relaxation, 7 runs (20 atoms): 9 to 13 s each on 4 vCPUs (Intel Xeon), summing to 77 s.", "VASP, vdW-DF2 relaxation in a fixed cell for the elastic constants, 7 runs (20 atoms, 72 k-points): from 2.6 min (3 steps) to 6.7 min (5 steps) on 32 vCPUs, summing to 38 min.", "Together these used 20 vCPU-hours."]}}